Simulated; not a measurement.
{"property": "adsorption energy", "adsorbate": "MeOH", "adsorbate_name": "methanol", "adsorbate_formula": "CH4O", "surface": "bare anatase TiO₂(001)", "series": ["Adsorption of water and the alcohols, ROH, on bare anatase TiO₂(001), changing the group R", "Adsorption of MeOH on bare TiO₂ and SrTiO₃, changing the form and face", "Adsorption of MeOH on anatase TiO₂(001), changing how the surface is ended"], "definition": "The energy of the slab with one adsorbate, less those of the relaxed clean slab and the free adsorbate, so that a negative one means binding. It has no zero-point, thermal or spin–orbit term.", "method": "Plane-wave PAW DFT, with a dipole correction and Gaussian smearing of 0.01 eV, extrapolated to none. r²SCAN+rVV10 relaxed the slabs at a cutoff of 570 eV with a shifted 2×2 mesh. rev-vdW-DF2, RPBE-D3, HSE06-D3 and ωB97M-V are self-consistent single points on those structures, at 510 eV (570 for ωB97M-V). D3 is the dftd3 library's, with zero damping for RPBE and Becke–Johnson damping for HSE06. The free adsorbate is in a box, at Γ. The DFT code's cutoffs are the middle of a smooth edge, and its single points have its search for lower electronic states. The slab's runs have no spin, and that with the adsorbate was tested for a magnetic state.", "slab": "The slab was cut from the bulk crystal, with 4 trilayers, of which the lowest 2 are held. Its back is bare and relaxed. Its cell has 72 O and 36 Ti, and one adsorbate on one side, which is 0.78 per nm².", "search": "The learned potential PET-MAD with D3 proposed poses from 80 starts and 48 further moves, and a second search proposed other sites for a product. DFT took a few steps in 17 trials, and went on to relax 9. The search was for the whole molecule, and didn't look for its reactions, whose products may lie much lower. Starts were put in contact, so a barrier may lie between the gas and a structure here.", "known_errors": "Against 25 measured energies of small molecules on bare MgO, TiO₂ and ZnO, r²SCAN+rVV10 passed our check. It missed them by 0.12 eV on average (20% of their mean), always binding too strongly, and changes between like cases by 0.08 eV (23%). The other methods' errors in the energies were 9% in rev-vdW-DF2, 17% in RPBE-D3, 24% in HSE06-D3 and 19% in ωB97M-V. In 76 adsorptions of molecules on silicon and, less often, its oxide and nitride, mostly weak ones, the mean differences from our values corrected to CCSD(T) were 8% (0.05 eV) for r²SCAN+rVV10, 10% for rev-vdW-DF2, 12% for ωB97M-V, 15% for RPBE-D3 and 17% for HSE06-D3. In 70 random cases, two searches that were at least as thorough as this one differed by over 0.05 eV in five (by up to 1.2 eV, or about 50%), and in a sixth only one of them found a minimum with the molecule whole. So a lower structure is missed in a few per cent or more. In 25 cases, 1.3 to 2 times the area moved the energy by 0.02 eV on average (1%), and 0.19 at most. In 27 cases on nine crystalline faces, a slab half as thick again moved it by 0.01 eV on average (1%) and 0.08 at most, but on rutile TiO₂(110) the thickness moved it by up to 0.3 eV (12%).", "notes": ["This slab is the plain cut, which leaves out any reconstruction of the real clean face. An adsorbate can open its strained Ti–O–Ti bridges.", "The energies here count from a higher, metastable form."], "adsorption_energy_eV": {"r²SCAN+rVV10": -1.11, "rev-vdW-DF2": -0.95, "RPBE-D3": -0.82, "HSE06-D3": -1.05, "ωB97M-V": -1.09}, "agreement": "The 5 functionals agree on the sign. They span 0.29 eV, or 26% of r²SCAN+rVV10's value.", "lower_product_from_another_start": {"about": "So in r²SCAN+rVV10 the whole adsorbate is at best metastable. The barrier to this wasn't calculated and may be high, and other products may lie lower.", "binding": "It is split into CH3O (bonded to the surface's Ti) and H (bonded to the surface's O). Within the adsorbate 1 O–H bond opened. Within the slab 1 Ti–O bond opened.", "energy_from_the_same_zero_eV": {"r²SCAN+rVV10": -2.34, "rev-vdW-DF2": -2.11, "RPBE-D3": -1.98, "HSE06-D3": -2.41, "ωB97M-V": -2.24}}, "log10_of_the_desorption_rate_per_s": {"about": "Only an estimate, which takes the binding energy for the barrier. Its prefactor of 1e15 per second is assumed, and could be off by two or three powers of ten. Each 0.1 eV of error in the energy is about another, and r²SCAN+rVV10 mostly binds too strongly, so the true rate is probably higher, and may lie outside the range. A reaction may come first.", "150 °C": {"r²SCAN+rVV10": 2, "range_over_the_functionals": [2, 5]}, "300 °C": {"r²SCAN+rVV10": 5, "range_over_the_functionals": [5, 8]}}, "in_r²SCAN+rVV10": {"geometry": {"about": "A bond here is a distance within 0.4 Å of the sum of two covalent radii, or 0.3 Å with H.", "binding": "Its O is bonded to 1 Ti of the surface.", "bonds_to_the_surface": {"adsorbate O (which had bonds to 1 C and 1 H) to surface Ti (which had bonds to 5 O)": {"ang": [2.14], "bond_index_ICOBI": [0.34]}}, "height_of_its_lowest_O_over_the_outermost_O_ang": 1.63, "its_most_changed_bonds_free_and_adsorbed_ang": {"C–O": [[1.42, 1.445]], "C–H": [[1.095, 1.089], [1.095, 1.091], [1.088, 1.085]], "O–H": [[0.96, 0.965]]}, "angles_free_and_adsorbed_deg": {"at its bonded O": [[108.1], [111.1]]}, "largest_move_in_the_slab_but_for_H_ang": {"O": 0.15}, "shortest_distance_to_its_periodic_images_ang": 8.62}, "parts_of_the_energy_eV": {"straining_the_slab": 0.19, "straining_the_adsorbate": 0.05, "joining_the_two_in_those_shapes": -1.35}, "rVV10's_term_within_the_whole_eV": -0.18, "bader_charges_e": {"net_on_the_adsorbate's_atoms": 0.07, "at_its_closest_bonds_before_and_after": {"adsorbate O (which had bonds to 1 C and 1 H)": [-1.11, -1.16], "surface Ti (which had bonds to 5 O)": [2.29, 2.32]}}, "dipole_of_the_free_adsorbate_debye": 1.6, "shift_of_the_vacuum_level_on_adsorption_eV": -0.59, "vibrations": {"about": "Harmonic and unscaled. The slab is fixed but for atoms bonded to the adsorbate (unless 6.5 or more times as heavy as their partner), so some modes are partly the slab's. The zero-point change is with all of it fixed. The adsorbed list has only modes with over 12% of their kinetic energy on the adsorbate. Modes against the surface are rough, and those under 100 cm⁻¹ aren't listed.", "free_per_cm": [3829, 3113, 3035, 2982, 1507, 1494, 1472, 1373, 1172, 1082, 1041, 301], "adsorbed_per_cm": [3768, 3165, 3118, 3030, 1510, 1477, 1463, 1327, 1182, 1091, 1005, 534, 403, 335, 266, 216, 154, 125, 111], "change_of_zero_point_energy_on_adsorption_eV": 0.08}, "structure": {"about": "In Å, from the slab's nearest atom, with z along the outward normal.", "cell_ang": [[11.325, 0.0, 0.0], [0.0, 11.325, 0.0], [0.0, 0.0, 25.0]], "adsorbate": ["C 1.23 1.16 2.77", "O 0.45 0.15 2.08", "H 1.59 0.74 3.71", "H 2.06 1.48 2.14", "H 0.57 2.00 2.95", "H 0.78 -0.73 2.27"], "nearest_atoms_of_the_slab": ["Ti 0.00 0.00 0.00", "O 0.00 -1.72 0.39", "O 3.76 2.19 0.46", "O -0.02 2.33 0.45", "O 1.87 0.28 -0.45", "Ti 3.77 0.07 -0.12", "O -1.86 0.27 -0.42", "O 3.76 -1.58 0.48", "Ti -0.01 3.94 -0.12", "Ti 3.77 3.84 -0.12", "O 1.90 4.11 -0.49"]}}, "orbital_levels_from_the_vacuum_eV": {"about": "A thin slab's edges differ from a thick crystal's, and may be those of either face. An empty level within 1.2 eV of the vacuum is left out.", "r²SCAN+rVV10": {"clean_slab_over_the_whole_zone": {"highest_filled": -6.82, "lowest_empty": -4.43}, "free_adsorbate": {"highest_filled": -6.6}, "clean_slab_on_the_mesh": {"highest_filled": -6.86, "lowest_empty": -4.22}, "with_the_adsorbate_on_the_mesh": {"highest_filled": -6.28, "lowest_empty": -3.63, "shares_of_those_on_the_adsorbate": [0.0, 0.0]}}, "HSE06": {"clean_slab_over_the_whole_zone": {"highest_filled": -7.5, "lowest_empty": -3.97}, "free_adsorbate": {"highest_filled": -7.58}, "clean_slab_on_the_mesh": {"highest_filled": -7.55, "lowest_empty": -3.75}, "with_the_adsorbate_on_the_mesh": {"highest_filled": -6.97, "lowest_empty": -3.17, "shares_of_those_on_the_adsorbate": [0.0, 0.0]}}}, "runs_below": "They are those on the slab with its adsorbate, and any that ran out of memory. The references' had like inputs, and are left out with their warnings. The first steps were stopped after six on purpose, which the DFT code can call a failure.", "run_times": ["search for poses with the learned potential PET-MAD-S 1.6.0 and D3 (114 atoms): 1,444 s on 16 vCPUs (AMD EPYC).", "r²SCAN+rVV10 first steps from several poses in the DFT code, 5 runs (114 atoms): 519 to 1,012 s each on 8 vCPUs (AMD EPYC, Intel Xeon).", "r²SCAN+rVV10 relaxation, 9 runs (114 atoms): 169 to 776 s each on 8 vCPUs (AMD EPYC, Intel Xeon).", "relaxations with a learned potential, and not DFT (114 atoms): 10 s on one shared H100.", "r²SCAN+rVV10 forces at displaced structures, for vibrations, in the DFT code (114 atoms): 7,060 s on 8 vCPUs (Intel Xeon).", "r²SCAN+rVV10 single point, 3 runs (114 atoms): 402 to 711 s each on 16 vCPUs (Intel Xeon).", "rev-vdW-DF2 and RPBE single points, 2 runs (114 atoms): 82 to 129 s each on 8 vCPUs (AMD EPYC).", "run in the DFT code that needed more memory, 4 runs: 627 to 2,374 s each on 8 vCPUs (AMD EPYC, Intel Xeon).", "HSE06 single point, 2 runs (114 atoms): 751 to 1,416 s each on 16 vCPUs (AMD EPYC, Intel Xeon).", "ωB97M-V single point, 2 runs (114 atoms): 4,412 to 4,546 s each on 16 vCPUs (Intel Xeon)."]}